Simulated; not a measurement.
{"formula": "C20H36Cl2CuN12O8", "space_group": "P-1", "property": "refractive index and optical absorption", "method": {"name": "r²SCAN+rVV10 by independent particles, moved to HSE06's gap, without excitons, local fields, phonons or spin–orbit coupling", "program": "dft", "known_error": "We have no test on magnets, and in our tests on 54 other crystals with direct gaps over 1.2 eV, it missed the refractive index measured below the gap by 3% on average."}, "notes": ["In a magnet one shift for all transitions is crude, and those within an ion's own shell, which colour many such crystals, are missing. Local fields, which are strong in a molecule or a molecular ion, would lower the index most along its bonds, and can halve the birefringence, though they hardly changed a carbonate's.", "The onsets share the error of HSE06's gap. In our tests on nine magnetic oxides of copper, HSE06's gap was always wider than the measured one, by 1.4 eV on average.", "Coordinates of k are in the reciprocal axes of the conventional cell.", "The remaining notes are on the crystal's structure and ground state.", "Without a U, the gap in r²SCAN+rVV10 of a compound with moments on an open d shell can be several times too narrow.", "r²SCAN+rVV10 can choose the wrong magnetic order, or give one to a crystal that really has none."], "caution": "Some of these results are doubtful; see the notes after them.", "values": {"refractive_index_at_long_wavelengths": 1.66, "electronic_permittivity": 2.77, "refractive_index_at_589_nm": 1.69, "refractive_index_at_589_nm_by_polarisation": {"at 8° from a": 1.56, "at 31° from b": 1.71, "at 23° from c": 1.79}, "birefringence_at_long_wavelengths": 0.217, "birefringence_at_589_nm": 0.239, "abbe_number": 38, "onset_of_direct_absorption_at_1_per_μm_eV": 5.03, "onset_above_band_gap_eV": 1.43, "onset_of_direct_absorption_at_10_per_μm_eV": 5.37, "direct_absorption_at_589_nm_per_μm": 0, "efficiency_of_an_ideal_solar_cell_0.5_μm_thick_by_direct_absorption_percent": 0.2}, "structure": {"cell": {"a": 7.798, "b": 8.112, "c": 12.248, "alpha": 92.48, "beta": 101.83, "gamma": 111.02}, "sites": [["Cu", "1a", 0, 0, 0], ["C", "2i", 0.0952, 0.2159, 0.8028], ["C", "2i", 0.1819, 0.1995, 0.4864], ["C", "2i", 0.1916, 0.3697, 0.2182], ["C", "2i", 0.2135, 0.3245, 0.4005], ["C", "2i", 0.1993, 0.5, 0.0738], ["C", "2i", 0.2603, 0.1576, 0.8073], ["C", "2i", 0.2778, 0.509, 0.4345], ["C", "2i", 0.2964, 0.6265, 0.3565], ["C", "2i", 0.3634, 0.1555, 0.926], ["C", "2i", 0.3669, 0.8225, 0.3824], ["O", "2i", 0.2236, 0.6803, 0.8283], ["O", "2i", 0.2337, 0.7527, 0.6435], ["O", "2i", 0.3855, 0.564, 0.7217], ["O", "2i", 0.4899, 0.128, 0.2097], ["N", "2i", 0.0555, 0.9082, 0.1513], ["N", "2i", 0.1609, 0.3368, 0.1065], ["N", "2i", 0.1734, 0.2556, 0.2939], ["N", "2i", 0.2477, 0.5511, 0.2479], ["N", "2i", 0.2515, 0.0075, 0.9793], ["N", "2i", 0.2518, 0.6353, 0.1547], ["H", "2i", 0.0334, 0.1561, 0.4898], ["H", "2i", 0.0383, 0.2298, 0.7155], ["H", "2i", 0.1205, 0.0243, 0.206], ["H", "2i", 0.1532, 0.8522, 0.1497], ["H", "2i", 0.1441, 0.3477, 0.8502], ["H", "2i", 0.19, 0.5252, -0.0128], ["H", "2i", 0.2099, 0.0819, 0.4635], ["H", "2i", 0.2133, 0.0264, 0.7584], ["H", "2i", 0.2304, 0.8897, 0.9346], ["H", "2i", 0.2679, 0.2645, 0.5697], ["H", "2i", 0.266, 0.876, 0.3383], ["H", "2i", 0.3114, 0.5588, 0.5226], ["H", "2i", 0.3316, 0.0146, 0.0576], ["H", "2i", 0.3604, 0.2524, 0.7678], ["H", "2i", 0.3919, 0.8569, 0.4727], ["H", "2i", 0.3937, 0.2795, 0.9789], ["H", "2i", 0.4983, 0.145, 0.9241], ["H", "2i", 0.4967, 0.8867, 0.3542], ["Cl", "2i", 0.3383, 0.7167, 0.7455]], "relaxed_in": "r²SCAN+rVV10", "starting_structure": "a measured one from the Crystallography Open Database"}, "ground_state": {"method": "r²SCAN+rVV10", "program": "dft", "energy_above_hull_meV_per_atom": 393, "magnetic_order": "ferromagnetic", "kind_of_order_is_decided_in_this_method": false}, "notes_on_the_results": {"notes": ["Every transition is moved up by 1.50 eV, which makes the least direct gap 3.62 eV, as in HSE06. The band gap in HSE06 is 3.59 eV, and without a phonon or the flip of a spin nothing is absorbed between the two.", "The transition across r²SCAN+rVV10's least direct gap, at the zone-boundary point k = (0, 0, 0.5), is forbidden or nearly so: its Kane energy 2|p|²/m is under 0.01 eV. The first transition at that point whose mean Kane energy is 1 eV or more lies 1.97 eV higher.", "Direct absorption that is under 1 per μm, but can still matter in a thick piece, begins at the least direct gap of 3.62 eV.", "Some polarisation reaches 1 per μm at 3.68 eV, but from 3.80 to 4.82 eV none does, and only at 5.38 eV do they all. The first polarisation lies at 37° from b and the last at 37° from a, 56° apart. In between, the strongest absorption falls back to 0.00 per μm, at 4.16 eV.", "Up to 11 eV, the mean ε₂, smoothed by 0.1 eV, has peaks of 2.9 at 5.7 eV, 3.1 at 6.7 eV, 0.93 at 7.9 eV and 2.1 at 10.1 eV.", "A weaker band lies below the main absorption, and the onset at 1 per μm may be either's.", "The remaining notes are on the crystal's structure and ground state.", "Its volume ends 8% smaller than in the measured structure from which it began. The calculation leaves out thermal and zero-point expansion.", "The magnetic order is undecided, since the lowest states are too close to rank with confidence. The spins lie 7.8 Å or more apart and hardly couple, so they would be paramagnetic at all but the lowest temperatures.", "The gap depends on the order: in r²SCAN+rVV10 and on the same k-points, another state, with opposed spins and no net moment, has a gap that is 0.09 eV wider."]}, "run_times": {"this_property": ["HSE06 single point with band energies (79 atoms, 18 k-points, bands at 7 k-points, spin-polarised): 2.2 min on 32 vCPUs (Intel Xeon).", "r²SCAN+rVV10 single point with independent-particle optics (79 atoms, 72 k-points, 308 bands, k·p interpolation between the k-points, spin-polarised): 7.0 min on 16 vCPUs (Intel Xeon).", "r²SCAN+rVV10 single point with independent-particle optics (79 atoms, 72 k-points, 1 k-point for the optics, 100 empty bands, spin-polarised): 4.9 min on 16 vCPUs (Intel Xeon).", "Together these used 4.4 vCPU-hours."]}}